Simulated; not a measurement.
{"formula": "Zr6Sb2N", "space_group": "C2/m", "property": "electric field gradients and quadrupole couplings", "method": {"name": "r²SCAN", "program": "dft", "known_error": "In our tests on 74 crystals, 83 quadrupole couplings of various elements lay typically 10% from the measured ones, and within 25% four times in five, though small ones can be far off."}, "notes": ["The gradients are for atoms at rest. Vzz is the tensor's principal value of largest size. A coupling is the size of eQVzz/h, for the isotope's tabulated quadrupole moment Q (Stone, IAEA, INDC(NDS)-0833, 2021). A site's number counts its element's sites in the structure's order.", "Spin–orbit coupling is left out, which can move the gradients at and beside Sb. In our tests it moved some heavy elements' by next to nothing, and Bi's in Bi₂Se₃ by over half."], "caution": "Some of these results are doubtful; see the notes after them.", "structure": {"cell": {"a": 11.254, "b": 3.617, "c": 9.014, "beta": 90.9}, "sites": [["Zr", "4i", 0.0467, 0, 0.7542], ["Zr", "4i", 0.3675, 0, 0.5446], ["Zr", "4i", 0.3736, 0, 0.964], ["Sb", "4i", 0.244, 0, 0.2492], ["N", "2a", 0, 0, 0]], "relaxed_in": "r²SCAN", "starting_structure": "a calculated one, made by putting other elements into a structure from the Materials Project or the Crystallography Open Database and relaxing it with the learned potential PET-OMat"}, "values": {"sites": {"Zr1": {"Vzz_1e21_V_per_m2": 10.6, "asymmetry": 0.09, "isotope": "91Zr", "quadrupole_coupling_size_MHz": 45.3, "highest_NQR_line_MHz": 13.6}, "Zr2": {"Vzz_1e21_V_per_m2": 1.14, "asymmetry": 0.75, "isotope": "91Zr", "quadrupole_coupling_size_MHz": 4.85, "highest_NQR_line_MHz": 1.34}, "Zr3": {"Vzz_1e21_V_per_m2": 3.7, "asymmetry": 0.24, "isotope": "91Zr", "quadrupole_coupling_size_MHz": 15.8, "highest_NQR_line_MHz": 4.68}, "Sb": {"Vzz_1e21_V_per_m2": 6.35, "asymmetry": 0.02, "Vzz_axis": "at 57° to its shortest bond (to Zr)", "isotope": "121Sb", "quadrupole_coupling_size_MHz": 83.3, "highest_NQR_line_MHz": 25.0}, "N": {"Vzz_1e21_V_per_m2": 1.02, "asymmetry": 0.43, "isotope": "14N", "quadrupole_coupling_size_MHz": 0.506, "highest_NQR_line_MHz": 0.433}}}, "ground_state": {"method": "r²SCAN", "program": "dft", "energy_above_hull_meV_per_atom": 43, "magnetic_order": "none"}, "notes_on_the_results": {"notes": ["By Löwdin's projections, Sb's p orbital along the axis of Vzz holds 1.23 electrons, and the two across it 1.25 each on average. These counts move charge from anions to cations, so they compare only between sites with like neighbours, and to about 0.03 electron. In our tests an imbalance of under 0.2 electron followed the gradient poorly.", "At Zr1, Zr2, Zr3 and N, a coarser mesh of k-points may change the gradient by up to a quarter, or by 0.04 × 10²¹ V/m² where it is small."]}, "run_times": {"this_property": ["r²SCAN single point with electric field gradients, 2 runs (9 atoms): 16 s (960 k-points) and 32 s (2,304 k-points) on 16 vCPUs (AMD EPYC).", "r²SCAN single point (9 atoms, 576 k-points): 15 s on 16 vCPUs (AMD EPYC).", "Together these used 17 vCPU-minutes."]}}